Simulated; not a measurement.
{"property": "formation energy and charge levels of a defect in a 2D semiconductor or insulator", "host": "monolayer HfS₂ (1T)", "formula": "HfS2", "defect": "H on a site of S", "symbol": "H_S", "series": ["Atoms on a site of S, in monolayer HfS₂, with what is put in changing", "Monolayers with H on the site of an anion, with the host changing"], "method": "Plane-wave PAW DFT in our DFT code, on a free-standing monolayer that repeats only in its plane, with no symmetry and no vibrations. r²SCAN+rVV10 made 46 rough relaxations in a cell of 36 sites at one k-point, from different sites, remade bonds, random moves and net spins, and from the lowest neutral shapes among 120 relaxations in the learned potential PET-MAD and in another. r²SCAN+rVV10 relaxed the lowest few at each charge in the main cell of 108 sites at Γ, and HSE06, which has no dispersion here, relaxed the lowest few of those, and each charge's shape at the next. r²SCAN+rVV10 also tried HSE06's lowest. rev-vdW-DF2 relaxed only r²SCAN+rVV10's lowest, or failing that HSE06's. Each of these three functionals has its own lattice, which is held. Forces were brought under 0.025 eV/Å. The charges from −2 to +2 were tried. The screened hybrid is a single point on HSE06's structure. It is r²SCAN with a share of exact exchange that follows the sheet's calculated screening, from 10% at short range to 100% at long range. Spin–orbit coupling is only in the values that name it, which are single points with any moment along the normal. Each listed charge's lowest state in the main cell was tested by our DFT code's search for lower electronic states. A charged cell is corrected to a lone defect by our own form of the dielectric-slab correction (after Komsa and others, Phys. Rev. X 4, 031044), with r²SCAN+rVV10's static polarisabilities and the far atoms' potentials.", "lab_check_and_known_error": "This kind missed its lab check for levels, sites and ionisation energies, and passed it for the type of doping. The levels were measured by tunnelling in Mo and W dichalcogenides on substrates, while these sheets are free, and are themselves uncertain by 0.1 to 0.35 eV. With spin–orbit shifts added, HSE06's one-electron levels missed 21 measured depths by 0.30 eV on average (14% of the gap, against a mark of 10%), mostly by being shallower, and ordered 87% of clearly different pairs rightly. Its charge transition levels missed 12 by 0.29 eV (15%), the screened hybrid's by 0.27 (14%), and both ordered only 55% rightly. HSE06 had the measured type of doping in 24 of 26 cases, and the site, shape or spin in 10 of 14, some of them measured on thicker crystals, and two hosts' ionisation energies missed by 3% on average. Before doubtful measurements were set aside those were 25 of 29, 10 of 15 and, for three hosts, 6%. No formation energy was checked against a measurement. In r²SCAN+rVV10, and mostly in Mo and W dichalcogenides, a cell about twice as large moved formation energies and levels by 0.02 eV on average (under 1% of the mean energy or gap), though a shallow carrier's can move by 0.2. In that functional VASP repeated 49 formation energies to 0.02 eV on average (0.7% of their mean size), and 99 levels to under 0.01 eV (0.3% of the gap). In 59 cases from across this kind, a search with three times the starts found an HSE06 state that was over 0.1 eV lower (4% of a typical gap) at 10 of 195 charges, by up to 0.85 eV, though at none in a Mo or W dichalcogenide.", "definitions": "A defect counts as named while its guests stay near their sites and no other atom leaves its own by most of a bond. Other defects of the same atoms, such as swaps, weren't searched in full. Charge transition levels are thermodynamic, between the lowest shapes and spins found at each charge, and include the weakly screened energy of charging a sheet in vacuum. Of the band gaps, only the screened hybrid's and G₀W₀'s have that energy too, so a level just beyond another method's edge (a negative depth) can be inside a free sheet's gap. The screened hybrid's depths can be a few tenths of an eV too large, as its gap is mostly wider than G₀W₀'s and lacks spin–orbit coupling. A substrate or a dielectric would narrow the gap, and make donors and acceptors shallower. A carrier spreads over the cell if its mean weight on the outer half of the atoms is over 60% of that on all. A charge that is only such a carrier isn't counted, and a method that doesn't hold a charge has no value for its levels. A defect that is positive at mid-gap acts as a donor, and one that is negative as an acceptor, while a neutral one may still be a deep trap. There two charges are given where a level lies within 0.1 eV, and a neutral defect's spread carrier counts as given up. The screening length is 2π times the in-plane polarisability. One-electron levels are Kohn–Sham eigenvalues above that method's valence band, aligned by the far atoms with no charge correction. They're among the ten bands on either side of the last filled one, less those that spread over the cell. Without spin or spin–orbit coupling each holds two electrons. HSE06's solid reservoirs have r²SCAN+rVV10's cells, which are scaled to its own minimum unless they hold layers, chains or molecules. In a limit that is rich in one of the host's elements, the monolayer sets the other's, and no further compound is considered. A method in which the monolayer is unstable against its elements has no such limits. Heights count from the bent sheet, and nearest atoms are in Å from the defect's middle, with z along the normal. Moments are Hirshfeld's. A small v is a vacancy.", "notes": ["At the charge +2, r²SCAN+rVV10 didn't hold a further hole at the defect.", "At the charge -1, r²SCAN+rVV10 didn't hold a further electron at the defect.", "At the charge -2, r²SCAN+rVV10 didn't hold a further electron at the defect."], "host_values": {"lattice_constants_Å": {"HSE06": [3.649], "r²SCAN+rVV10": [3.633], "rev-vdW-DF2": [3.629]}, "bonds_in_HSE06_Å": {"Hf–S": [2.55]}, "band_gap_eV": {"HSE06": 2.18, "screened hybrid": 3.05, "r²SCAN+rVV10": 1.63, "rev-vdW-DF2": 1.22, "r²SCAN+rVV10 with spin–orbit coupling": 1.56, "G₀W₀ from r²SCAN, on HSE06's structure": 3.04}, "valence_band_from_the_vacuum_eV": {"HSE06": -7.06, "screened hybrid": -7.5, "r²SCAN+rVV10": -6.71, "rev-vdW-DF2": -6.52, "r²SCAN+rVV10 with spin–orbit coupling": -6.64}, "static_screening_length_in_r²SCAN+rVV10_Å": 101.8, "carriers_trapped_by_the_perfect_sheet": {"about": "In the same cells and methods, the sheet with no defect was searched for a pair of holes or of electrons that traps itself, from joined atoms and broken bonds, and in HSE06 for a single carrier, from a few distortions. A positive depth means that they are lower trapped than in the band, and a negative one that the state is metastable. No barrier to trapping was calculated, and none of this was checked against a measurement.", "states": [{"carriers": "two holes", "structure_in_HSE06": "Of the host's atoms, these have drawn together: S–S from 3.65 to 2.09 Å. Of the host's atoms, these have drawn apart: Hf–S from 2.55 to 3.66 Å (×2). The sheet bends by 0.2 Å across the cell.", "transition": "(+2/0)", "above_the_valence_band_eV": {"HSE06": -0.27, "screened hybrid": 0.06, "r²SCAN+rVV10": -0.7}}]}, "formation_energy_eV_per_formula_unit": {"HSE06": -5.32, "r²SCAN+rVV10": -5.21, "rev-vdW-DF2": -4.72}}, "formation_energy_when_neutral_eV": {"caution": "Some of these results are doubtful; see the notes after them.", "from H₂ gas and α-S": {"HSE06": 2.87, "r²SCAN+rVV10": 2.77, "rev-vdW-DF2": 2.42}, "on the two limits": "They are lower bounds, since a guest's own compounds with the host's elements may form first, which can raise them by several eV.", "Hf-rich, with H from H₂ gas": {"HSE06": 0.21, "r²SCAN+rVV10": 0.16, "rev-vdW-DF2": 0.06}, "S-rich, with H from H₂ gas": {"HSE06": 2.87, "r²SCAN+rVV10": 2.77, "rev-vdW-DF2": 2.42}, "notes_on_the_results": {"caution": ["A carrier spreads over the cell, so this value depends on the cell's size. In r²SCAN+rVV10 it moves by +0.13 eV from Γ to the zone's boundary."]}}, "charge_with_the_Fermi_level_at_mid_gap": {"HSE06": "+1", "screened hybrid": "+1", "r²SCAN+rVV10": "+1", "rev-vdW-DF2": "+1"}, "charges_stable_within_the_gap": {"HSE06": [1, 0], "screened hybrid": [1, 0]}, "charge_transition_levels": [{"transition": "(+1/0)", "caution": "Some of these results are doubtful; see the notes after them.", "from_the_vacuum_eV": {"HSE06": -5.15, "screened hybrid": -5.12, "r²SCAN+rVV10": -5.32, "rev-vdW-DF2": -5.52, "r²SCAN+rVV10 with spin–orbit coupling": -5.31}, "above_the_valence_band_eV": {"HSE06": 1.91, "screened hybrid": 2.37, "r²SCAN+rVV10": 1.39, "rev-vdW-DF2": 1.0, "r²SCAN+rVV10 with spin–orbit coupling": 1.33}, "below_the_conduction_band_eV": {"HSE06": 0.27, "screened hybrid": 0.68, "r²SCAN+rVV10": 0.23, "rev-vdW-DF2": 0.22, "r²SCAN+rVV10 with spin–orbit coupling": 0.23}, "notes_on_the_results": {"caution": ["A carrier spreads over the cell, so this is a shallow, band-like level whose depth is mostly set by the cell's size, above all in the screened hybrid. In r²SCAN+rVV10 it moves by +0.07 eV from Γ to the zone's boundary."]}}], "agreement_of_the_methods": "HSE06, r²SCAN+rVV10 and rev-vdW-DF2 agree on the sign of the formation energy from the elements, and span 0.45 eV, or 16% of the largest. HSE06, screened hybrid, r²SCAN+rVV10 and rev-vdW-DF2 agree on its charge at mid-gap. From the vacuum, the 4 functionals' (+1/0) levels span 0.40 eV, or 18% of HSE06's gap.", "states": [{"charge": 1, "method": "HSE06", "net_spin_μB": 0, "structure": "One H lies 0.83 Å inwards from a site of S, with 3 Hf at 2.29 Å. The sheet bends by 0.2 Å across the cell.", "Bader_charges_e": ["H -0.65"], "one_electron_levels_in_the_gap_eV": {"HSE06": [], "r²SCAN+rVV10 with spin–orbit coupling": []}, "charge_correction_eV": 0.47, "nearest_atoms": ["H 0.00 0.00 0.42", "Hf 0.00 -2.15 -0.33", "Hf 1.87 1.09 -0.33", "Hf -1.88 1.09 -0.33", "S 1.86 -1.07 -1.66", "S -1.86 -1.07 -1.66", "S 0.00 2.15 -1.66", "S -1.78 3.04 1.27", "S 1.77 3.04 1.27", "S 1.74 -3.05 1.27", "S -1.74 -3.05 1.27", "S 3.52 0.02 1.27", "S -3.52 0.03 1.27"]}, {"charge": 0, "method": "HSE06", "net_spin_μB": 1, "structure": "One H lies 0.83 Å inwards from a site of S, with 3 Hf at 2.27 (×2) and 2.29 Å. The sheet bends by 0.2 Å across the cell.", "Bader_charges_e": ["H -0.66"], "electrons_spread_over_the_cell": 1, "one_electron_levels_in_the_gap_eV": {"HSE06": [], "r²SCAN+rVV10 with spin–orbit coupling": []}, "nearest_atoms": ["H 0.00 0.00 0.43", "Hf 0.00 -2.15 -0.31", "Hf 1.87 1.09 -0.30", "Hf -1.88 1.09 -0.30", "S 1.86 -1.06 -1.64", "S -1.86 -1.06 -1.64", "S 0.00 2.15 -1.63", "S -1.78 3.05 1.29", "S 1.74 -3.05 1.28", "S 1.78 3.05 1.29", "S -1.75 -3.05 1.28", "S -3.53 0.03 1.29", "S 3.52 0.03 1.29"]}], "run_times": ["r²SCAN+rVV10 single point in our DFT code (36 atoms): 14 s on 4 vCPUs (AMD EPYC).", "r²SCAN+rVV10 rough relaxations of the search, up to eight in turn, in our DFT code, 12 runs (36 atoms): 30 to 1,205 s each on 4 vCPUs (AMD EPYC, Intel Xeon).", "relaxations with a learned potential, and not DFT (36 atoms): 6 s on one shared H100.", "relaxations with the learned potential PET-MAD, and not DFT (36 atoms): 84 s on 16 vCPUs (AMD EPYC).", "r²SCAN+rVV10 single point in our DFT code, 4 runs (108 atoms): 45 to 138 s each on 16 vCPUs (AMD EPYC).", "r²SCAN+rVV10 relaxation in our DFT code, 5 runs (108 atoms): 114 to 637 s each on 16 vCPUs (AMD EPYC, Intel Xeon).", "HSE06 single point in our DFT code (108 atoms): 14 s on one H200.", "HSE06 relaxation in our DFT code, 2 runs (108 atoms): 14 to 21 s each on one H200.", "HSE06 search for a lower electronic state in our DFT code, 2 runs (108 atoms): 45 to 56 s each on one H200.", "r²SCAN+rVV10 search for a lower electronic state in our DFT code, 2 runs (108 atoms): 297 to 422 s each on 16 vCPUs (AMD EPYC).", "screened hybrid single point in our DFT code (108 atoms): 819 s on 16 vCPUs (AMD EPYC).", "screened hybrid single point with a search for a lower electronic state in our DFT code, 2 runs (108 atoms): 59 to 169 s each on one H200.", "rev-vdW-DF2 single point in our DFT code (108 atoms): 36 s on 16 vCPUs (AMD EPYC).", "rev-vdW-DF2 relaxation with a search for a lower electronic state in our DFT code, 2 runs (108 atoms): 108 to 313 s each on 16 vCPUs (AMD EPYC).", "r²SCAN+rVV10 spin–orbit single point in our DFT code (108 atoms): 107 s on 32 vCPUs (AMD EPYC).", "r²SCAN+rVV10 spin–orbit single point with a search for a lower electronic state in our DFT code, 2 runs (108 atoms): 23 to 41 s each on one H200."]}